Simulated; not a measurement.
{"formula": "HfNbSn", "space_group": "I4/mmm", "property": "plasma frequency and Fermi velocity", "method": {"name": "r²SCAN", "program": "The DFT code and BoltzTraP2 26.3.1", "known_error": "In our tests on 28 metals, its plasma frequencies missed the measured ones by 13% in the median and were mostly too high, most of all in the magnets Fe and FeSn, at 1.7 and 2.6 times the measured."}, "notes": ["BoltzTraP2 interpolated the bands from 387 irreducible k-points. The sums over the Fermi surface are at 300 K, without spin–orbit coupling. The plasma frequency is Drude's, unscreened. All electrons are taken to have one mean free path λ, which isn't calculated. Correlations that make electrons heavier are left out."], "values": {"plasma_frequency_eV": 3.77, "rms_fermi_velocity_1e5_m_per_s": 5.31, "resistivity_times_mean_free_path_1e-16_ohm_m2": 18.8, "lowest_plasma_frequency_eV": 3.62, "highest_plasma_frequency_eV": 3.85, "resistivity_times_mean_free_path_along_best_axis_1e-16_ohm_m2": 18.4, "resistivity_times_mean_free_path_along_worst_axis_1e-16_ohm_m2": 19.6}, "structure": {"cell": {"a": 4.05, "c": 15.275}, "sites": [["Hf", "4e", 0, 0, 0.1697], ["Nb", "4c", 0, 0.5, 0], ["Sn", "4e", 0, 0, 0.3609]], "relaxed_in": "r²SCAN", "starting_structure": "a calculated one from the Alexandria database"}, "ground_state": {"method": "r²SCAN", "program": "dft", "energy_above_hull_meV_per_atom": 0, "magnetic_order": "none"}, "notes_on_the_results": {"notes": ["The plasma frequency is 3.85 eV in the ab plane and 3.62 along c, with a root mean square of 3.77. On their own k-mesh, these sums have 0.40 states per eV and atom at the Fermi level.", "The resistivity times λ is 18.4 × 10⁻¹⁶ Ω m² in the ab plane and 19.6 along c, with a harmonic mean of 18.8."]}, "run_times": {"this_property": ["r²SCAN single point with band energies, 2 runs (6 atoms, 400 k-points): 14 s (bands at 65 k-points) and 18 s (bands at 161 k-points) on 4 vCPUs (AMD EPYC).", "r²SCAN single point with band energies, 3 runs (6 atoms, 400 k-points): from 8 s (bands at 320 k-points) to 13 s (bands at 387 k-points) on 16 vCPUs (AMD EPYC), summing to 32 s.", "BoltzTraP2, band interpolation and Boltzmann transport, 3 runs (6 atoms, 4 bands): from 4 s (65 irreducible k-points) to 5 s (387 irreducible k-points) on 4 vCPUs (AMD EPYC), summing to 14 s.", "Together these used 12 vCPU-minutes."]}}